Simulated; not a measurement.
{"formula": "Mg2In8Sn", "space_group": "P4/mmm", "property": "Bader charges", "method": {"name": "r²SCAN, with Bader's analysis of the density", "program": "our DFT code", "known_error": "In our tests on over 100 crystals, our DFT code's and VASP's mean charges of an element differed by 0.01 e in the median, and by about 0.3 e at most, in perchlorates, where our DFT code's match a calculation with all the electrons."}, "notes": ["Sites are numbered by element in the order of the structure's list, and are given only where an element's atoms differ by 0.05 e or more.", "A Bader charge is not an oxidation state: in a salt it's usually smaller, and in an alloy it also counts how the atoms share the space.", "Our own script averages the atoms' charges, and gives any maximum of the density on a bond between two like atoms of a non-metal or metalloid to those atoms.", "Electrons between the atoms, as in an electride, count as an atom's unless the density has a maximum there.", "The values leave out spin–orbit coupling."], "values": {"mean_charges_e": {"Mg": 1.44, "In": -0.34, "Sn": -0.14}, "charges_of_unlike_sites_e": {"In1": -0.49, "In2": -0.52, "In3": -0.18}, "mean_basin_volumes_Å3": {"Mg": 8.5, "In": 29.4, "Sn": 31.6}}, "structure": {"cell": {"a": 4.577, "c": 13.537}, "sites": [["Mg", "2g", 0, 0, 0.3323], ["In", "2e", 0, 0.5, 0.5], ["In", "2h", 0.5, 0.5, 0.3271], ["In", "4i", 0, 0.5, 0.1591], ["Sn", "1a", 0, 0, 0]], "relaxed_in": "r²SCAN", "starting_structure": "a calculated one from the Alexandria database"}, "ground_state": {"method": "r²SCAN", "program": "our DFT code", "energy_above_hull_meV_per_atom": 60, "magnetic_order": "none"}, "run_times": {"this_property": ["Our DFT code, r²SCAN single point with Bader charges (11 atoms, 324 k-points): 28 s on 4 vCPUs (AMD EPYC)."]}}